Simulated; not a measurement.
{"property": "XPS core-level shifts at a defect", "host": "litharge-type SnO", "formula": "SnO", "space_group": "P4/nmm", "defect": "Y on a site of Sn next to Y on a site of Sn", "symbol": "Y_Sn–Y_Sn(+2)", "charge": 2, "series": ["Core-level shifts of Y in litharge-type SnO", "Core-level shifts of the host's atoms around a guest on a site of Sn next to Y on a site of Sn in litharge-type SnO"], "method": "Every value is calculated by DFT, and not measured, in the plane-wave PAW program VASP 6.6.1. The cell has 120 sites, on a lattice from r²SCAN in our DFT code, with one mean-value k-point, a cutoff of 410 eV and the PAW files O, Sn_d and Y_sv. The start is the lowest state of this charge in an earlier search of many sites, shapes and spins, in r²SCAN and HSE06. Its relaxation is in the meta-GGA r²SCAN, as a closed shell. That state's bonds, charges and core levels are used to choose at most three atoms, within 5.5 Å of the defect. On that structure, r²SCAN, the screened hybrid HSE06 and the GGA PBEsol give each one's binding energy as the difference of two total energies (ΔSCF), without and with a whole core hole. Its electron leaves the cell, the valence electrons relax, and the atoms and the other core electrons are held. The hole has no spin, and there is no spin–orbit coupling. Such an energy holds a constant of the PAW file, so only its shift is given, from a reference in the same supercell. Our own code aligns each cell with the perfect one by its far atoms' core levels, and takes out the potential of a charged defect's images, as Kumagai and Oba's point charges (Phys. Rev. B 89, 195205) in the crystal's calculated static permittivity. Bader charges are from critic2, with the smooth valence density summed in the whole density's basins, so they can differ from all-electron ones. The warm-ups start from neutral atoms' density, which in a charged cell draws a harmless warning from VASP's mixer (BRMIX).", "definitions": "A positive shift is to a higher binding energy. It's that between two peaks of one sample, with one Fermi level, in the limit of few defects. A defect that moves the Fermi level also moves all the peaks together, which isn't counted. A charged defect's own potential is counted, with no screening by free carriers or by a nearby defect of the other sign. The initial-state part is from the Kohn–Sham core level in the ground state, and the screening part is the rest, which is negative where the electrons screen the hole better than at the reference. The final state is the one that an SCF with a closed shell reached, and there are no satellites, widths or intensities. Few atoms lie beside a dilute defect, so a shift doesn't show that its peak could be seen. A small v is a vacancy.", "lab_check": "This method missed its lab check, whose mark was a mean miss of 25%. On 36 shifts of a host's atom with one or two known bonds changed, r²SCAN's mean miss was 0.63 eV, or 56% of the measured shifts' mean size (59% in HSE06 and 52% in PBEsol). Of the 34 that were measured at 0.3 eV or more, it gave 33 the right sign and 1 almost no shift, but it gave the smaller shift of Si–H in silicon the wrong sign. All are lines of O, C, Si, Ge or As, so no metal's line was checked, and none was measured at a lone defect in a bulk crystal. They are of the same bond at a surface, at an interface or in a film, where its strain, screening and charge differ. Our shift was too large in 13 of the 14 where our defect was charged (mostly O–H), and too small in 15 of the 22 where it was neutral. On 6 shifts between two forms of a guest, mostly in heavily doped or implanted samples, r²SCAN's mean miss was 2.55 eV (89%), with every sign right. Most of that miss is from two shifts in SiO₂ between forms of opposite charge, which it made about 2.5 times too large.", "known_error": "In our tests in r²SCAN, a cell about twice as large moved 35 shifts at 16 charged defects by a mean 0.02 eV (1.5% of their mean size) and at most 0.08, and 12 shifts at 6 neutral ones by a mean 0.04 eV (6%) and at most 0.15, at a deep defect in silicon. A cutoff of 600 eV with harder PAW files for the light elements moved 20 shifts by a mean 0.01 eV (0.7%). Like atoms' core levels in the perfect cells differ by up to 0.04 eV, and mostly by under 0.01, so a shift of under 0.1 eV means little. Searching 61 defects again, with three times the random moves, found a lower state at 7 of their 183 stable charges (4%).", "lines": [{"line": "Y 3d", "atom": "Y2", "which": "the defect's own Y", "neighbours_in_r²SCAN": "5 O at 2.12 to 2.25 Å", "Bader_charge_in_r²SCAN_e": 2.18, "against": "the line of Y_Sn(+1) in the same crystal", "note": "With the hole in the reference the lowest empty level lies only 0.12 eV in r²SCAN and 0.10 eV in PBEsol above the highest filled one, at this k-point. So some charge may have fallen towards that hole, or another final state may lie close by, and this shift is less sure.", "shift_eV": {"r²SCAN": -0.55, "HSE06": -0.59, "PBEsol": -0.48}, "agreement_between_methods": "The three methods agree on the sign. They span 0.11 eV, or 20% of their mean size.", "parts_in_r²SCAN_eV": {"initial_state": -0.97, "screening": 0.42}, "alignment_and_images_included_in_r²SCAN_eV": 0.07, "reference_sites_in_r²SCAN": [{"neighbours": "4 O at 2.20 to 2.21 Å", "Bader_charge_e": 2.12}]}, {"line": "Y 3d", "atom": "Y3", "which": "the defect's own Y", "neighbours_in_r²SCAN": "5 O at 2.19 to 2.29 Å", "Bader_charge_in_r²SCAN_e": 2.18, "against": "the line of Y_Sn(+1) in the same crystal", "note": "With the hole the far atoms feel only part of the charge that they do of a hole in the perfect crystal (73% in PBEsol). So some charge may have fallen towards that hole, or another final state may lie close by, and this shift is less sure. With the hole in the reference the lowest empty level lies only 0.12 eV in r²SCAN and 0.10 eV in PBEsol above the highest filled one, at this k-point. So some charge may have fallen towards that hole, or another final state may lie close by, and this shift is less sure.", "shift_eV": {"r²SCAN": -0.01, "HSE06": -0.02, "PBEsol": 0.01}, "agreement_between_methods": "The three methods agree that it's within 0.1 eV of zero. They span 0.03 eV.", "parts_in_r²SCAN_eV": {"initial_state": -0.24, "screening": 0.23}, "alignment_and_images_included_in_r²SCAN_eV": 0.07, "reference_sites_in_r²SCAN": [{"neighbours": "4 O at 2.20 to 2.21 Å", "Bader_charge_e": 2.12}]}, {"line": "O 1s", "atom": "O1", "which": "part of the defect itself, on no site of O's own or sharing one", "neighbours_in_r²SCAN": "2 Y at 2.12 to 2.19 Å, 1 Sn at 2.20 Å and 1 O at 2.70 Å", "Bader_charge_in_r²SCAN_e": -1.41, "against": "the line of O in the perfect crystal", "shift_eV": {"r²SCAN": -0.13, "HSE06": -0.13, "PBEsol": -0.11}, "agreement_between_methods": "The three methods agree on the sign. They span 0.02 eV, or 16% of their mean size.", "parts_in_r²SCAN_eV": {"initial_state": -0.45, "screening": 0.32}, "alignment_and_images_included_in_r²SCAN_eV": 0.2, "reference_sites_in_r²SCAN": [{"neighbours": "4 Sn at 2.23 Å", "Bader_charge_e": -1.32}]}], "structure_in_r²SCAN": {"shape": "One O lies between the sites, with 2 Y at 2.12 to 2.19 Å, 1 Sn at 2.20 Å and 1 O at 2.70 Å. One Y lies on a 4-fold site of Sn, with 5 O at 2.12 to 2.25 Å. One Y lies on a 4-fold site of Sn, with 5 O at 2.19 to 2.29 Å. A 4-fold site of O is empty, 4.17 Å from the O, 5.87 Å from the Y and 4.22 Å from the Y.", "largest_force_eV_per_Å": 0.04, "triplet_above_the_closed_shell_at_this_structure_and_k_point_eV": 0.78, "nearest_and_most_shifted_atoms": {"columns": "atom, x, y and z (Å from the defect's middle), Bader charge (e), and initial-state shift (eV; O 1s, Sn 3d and Y 3d) from its own site in the perfect crystal, or for one of the defect's own atoms from its reference", "rows": ["O1 -0.176 -0.765 -0.341 -1.41 -0.45", "Y2 0.005 -1.649 -2.257 +2.18 -0.97", "Y3 -1.732 0.247 0.828 +2.18 -0.24", "Sn4 1.655 0.123 0.483 +1.32 +0.27", "O5 -1.820 -1.654 1.944 -1.34 +0.28", "O6 -1.959 -1.640 -3.280 -1.35 +0.14", "O7 1.992 -1.653 -3.255 -1.35 +0.13", "O8 0.012 0.316 -3.325 -1.34 +0.14", "O9 -0.009 -3.674 -3.238 -1.35 +0.13", "O10 0.204 0.578 1.975 -1.33 +0.33", "O11 -3.825 0.241 1.745 -1.36 +0.09", "O12 -1.926 2.256 1.899 -1.35 +0.34", "Sn13 1.904 4.214 0.507 +1.26 +0.44", "O14 3.622 3.901 1.757 -1.31 +0.42", "O15 0.201 3.928 1.807 -1.31 +0.45", "Sn16 4.019 2.178 3.050 +1.26 +0.40", "Sn17 -0.184 2.300 3.155 +1.26 +0.43", "O18 1.904 -1.616 1.701 -1.31 +0.49", "Sn19 0.096 -1.731 3.041 +1.31 +0.49", "O20 1.900 6.020 1.634 -1.31 +0.45"]}, "references": {"Y_Sn(+1)": "One Y lies on a 4-fold site of Sn, with 4 O at 2.20 to 2.21 Å."}, "primitive_cell_Å": ["3.8079 0.0000 0.0000", "0.0000 3.8079 0.0000", "0.0000 0.0000 4.9387"], "supercell_matrix": [[-1, -2, 2], [2, 1, 2], [-2, 3, 0]], "nearest_image_Å": 13}, "run_times": ["r²SCAN relaxation in VASP, with core levels and a triplet's single point, 2 runs (120 atoms): 680 to 1,142 s each on 16 vCPUs (AMD EPYC, Intel Xeon).", "r²SCAN relaxation of the perfect cell in VASP, with core levels (120 atoms): 358 s on 16 vCPUs (Intel Xeon).", "r²SCAN single point in VASP, and its Bader charges in critic2, 3 runs (120 atoms): 297 to 606 s each on 16 vCPUs (AMD EPYC).", "r²SCAN single points without a core hole and with each, in VASP, from a semilocal warm-up, 3 runs (120 atoms): 1,772 to 2,866 s each on 16 vCPUs (AMD EPYC).", "HSE06 single point without a core hole, in VASP, from a semilocal warm-up, 3 runs (120 atoms): 1,122 to 1,839 s each on 16 vCPUs (AMD EPYC, Intel Xeon).", "HSE06 single point with a core hole, in VASP, from a semilocal warm-up, 5 runs (120 atoms): 1,562 to 2,507 s each on 16 vCPUs (AMD EPYC, Intel Xeon).", "PBEsol single points without a core hole and with each, in VASP, from a semilocal warm-up, 3 runs (120 atoms): 269 to 1,219 s each on 16 vCPUs (AMD EPYC, Intel Xeon).", "PBEsol single point without a core hole, in VASP, from a semilocal warm-up (120 atoms): 191 s on 16 vCPUs (AMD EPYC)."]}